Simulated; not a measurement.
{"formula": "RbAgCoBr4", "space_group": "P2_1/m", "property": "magnetic ground state among collinear orders", "method": {"name": "r²SCAN+U+rVV10 (U = 2.3 eV on Co)", "program": "dft", "known_error": "On oxides and halides with a U in our tests, it told rightly whether a magnet has a net moment or is an antiferromagnet in 158 of 184, missed measured ordered moments by 0.3 μB on average, and gave an order to 10 of 11 that really have none. Its competing phases and elements may have used any of our builds. Put on one zero, their energies agreed within 0.13 meV per atom in nine of ten, but about one magnetic run in fifty ended in another state."}, "notes": ["The moments are spins alone, and a site's is that within a sphere whose radius is about 0.4 of its atom's shortest bond.", "A label such as Br1 counts that element's sites, in the structure's order.", "In our tests on five chlorides and bromides, the gap in r²SCAN with a U was up to 1.5 eV too narrow."], "caution": "Some of these results are doubtful; see the notes after them.", "values": {"magnetic_order": "antiferromagnetic", "kind_of_order_is_decided_in_this_method": true, "net_moment_μB_per_formula_unit": 0.0, "site_moments_μB": {"Co": [2.58, -2.58], "Br1": [0.04, -0.04], "Br2": [0.03, -0.03], "Br3": [0.04, -0.04]}, "list_of_orders": [{"order": "the ground state's order (spins opposed in half of the Co–Co pairs at 5.69 Å, half at 6.05 Å, all at 6.38 Å and half at 6.77 Å)", "energy_meV_per_magnetic_atom": -1.7}, {"order": "spins opposed in all of the Co–Co pairs at 5.69 Å, none at 6.05 Å, all at 6.38 Å and all at 6.77 Å", "energy_meV_per_magnetic_atom": -1.6}, {"order": "spins opposed in all of the Co–Co pairs at 5.69 Å, all at 6.05 Å, none at 6.38 Å and all at 6.77 Å", "energy_meV_per_magnetic_atom": -1.5}, {"order": "spins opposed in none of the Co–Co pairs at 5.69 Å, all at 6.05 Å, all at 6.38 Å and all at 6.77 Å", "energy_meV_per_magnetic_atom": -1.4}, {"order": "parallel spins", "energy_meV_per_magnetic_atom": 0}]}, "structure": {"cell": {"a": 6.38, "b": 7.408, "c": 9.278, "beta": 107.21}, "sites": [["Rb", "2e", 0.2483, 0.25, 0.4295], ["Ag", "2e", 0.3342, 0.25, 0.9747], ["Co", "2e", 0.6974, 0.25, 0.817], ["Br", "2e", 0.842, 0.25, 0.6056], ["Br", "2e", 0.9701, 0.25, 0.0582], ["Br", "4f", 0.4425, -0.0018, 0.7815]], "relaxed_in": "r²SCAN+U+rVV10 (U = 2.3 eV on Co)", "starting_structure": "a calculated one from the Alexandria database"}, "ground_state": {"method": "r²SCAN+U+rVV10", "program": "dft", "energy_above_hull_meV_per_atom": 28}, "notes_on_the_results": {"notes": ["By their coarse meshes of k-points, the list's energies can be several meV off.", "Spins are opposed in half of the Co–Co pairs at 5.69 Å and in half at 6.05 Å. The spins form alternating (110) layers, 4.7 Å apart.", "This is the lowest state found from 11 collinear starts. The list's distances and energies, per Co, are from rougher runs with fewer k-points, on the structure relaxed from parallel spins. With the full k-points, and relaxed only where that promised a gain, this state lies 1.7 meV per Co below parallel spins. Relaxing this order promised next to no gain, so its structure is the one to which the parallel start relaxed. The list leaves out further states, from −1.4 up.", "The electrons with a U may settle in several states, and this is the lowest that a search found in this cell."]}}